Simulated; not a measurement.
{"formula": "Pt6CuGa", "space_group": "Fm-3m", "property": "plasma frequency and Fermi velocity", "method": {"name": "r²SCAN", "program": "The DFT code and BoltzTraP2 26.3.1", "known_error": "In our tests on 28 metals, its plasma frequencies missed the measured ones by 13% in the median and were mostly too high, most of all in the magnets Fe and FeSn, at 1.7 and 2.6 times the measured."}, "notes": ["BoltzTraP2 interpolated the bands from 72 irreducible k-points. The sums over the Fermi surface are at 300 K, without spin–orbit coupling. The plasma frequency is Drude's, unscreened. All electrons are taken to have one mean free path λ, which isn't calculated. Correlations that make electrons heavier are left out."], "structure": {"cell": {"a": 7.777}, "sites": [["Pt", "24d", 0, 0.25, 0.25], ["Cu", "4a", 0, 0, 0], ["Ga", "4b", 0.5, 0.5, 0.5]], "relaxed_in": "r²SCAN", "starting_structure": "a calculated one, made by putting other elements into a structure from the Materials Project or the Crystallography Open Database and relaxing it with the learned potential PET-OMat"}, "values": {"plasma_frequency_eV": 4.69, "rms_fermi_velocity_1e5_m_per_s": 3.45, "resistivity_times_mean_free_path_1e-16_ohm_m2": 8.45}, "ground_state": {"method": "r²SCAN", "program": "dft", "energy_above_hull_meV_per_atom": 35, "magnetic_order": "none"}, "notes_on_the_results": {"notes": ["On their own k-mesh, these sums have 1.04 states per eV and atom at the Fermi level."]}, "run_times": {"this_property": ["r²SCAN single point with band energies, 2 runs (8 atoms, 7×7×7 k-mesh): 10 s (bands at 35 k-points) and 13 s (bands at 72 k-points) on 4 vCPUs (AMD EPYC).", "r²SCAN single point with band energies (8 atoms, 7×7×7 k-mesh, bands at 320 k-points): 12 s on 16 vCPUs (AMD EPYC).", "BoltzTraP2, band interpolation and Boltzmann transport, 2 runs (8 atoms, 7 bands): 6 s (35 irreducible k-points) and 8 s (72 irreducible k-points) on 4 vCPUs (Intel Xeon).", "Together these used 5.7 vCPU-minutes."]}}